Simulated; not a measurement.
{"formula": "La4RhAg3", "space_group": "P4/mmm", "property": "Bader charges", "method": {"name": "r²SCAN, with Bader's analysis of the density", "program": "our DFT code", "known_error": "In our tests on over 100 crystals, our DFT code's and VASP's mean charges of an element differed by 0.01 e in the median, and by about 0.3 e at most, in perchlorates, where our DFT code's match a calculation with all the electrons."}, "notes": ["Sites are numbered by element in the order of the structure's list, and are given only where an element's atoms differ by 0.05 e or more.", "A Bader charge is not an oxidation state: in a salt it's usually smaller, and in an alloy it also counts how the atoms share the space.", "Our own script averages the atoms' charges, and gives any maximum of the density on a bond between two like atoms of a non-metal or metalloid to those atoms.", "Electrons between the atoms, as in an electride, count as an atom's unless the density has a maximum there."], "structure": {"cell": {"a": 3.718, "c": 15.286}, "sites": [["La", "2g", 0, 0, 0.109], ["La", "2g", 0, 0, 0.3704], ["Rh", "1c", 0.5, 0.5, 0], ["Ag", "1d", 0.5, 0.5, 0.5], ["Ag", "2h", 0.5, 0.5, 0.2437]], "relaxed_in": "r²SCAN", "starting_structure": "a calculated one from the Alexandria database"}, "values": {"mean_charges_e": {"La": 1.31, "Rh": -1.56, "Ag": -1.22}, "charges_of_unlike_sites_e": {"Ag1": -1.29, "Ag2": -1.19}, "mean_basin_volumes_Å3": {"La": 23.8, "Rh": 27.1, "Ag": 29.6}}, "ground_state": {"method": "r²SCAN", "program": "our DFT code", "energy_above_hull_meV_per_atom": 46, "magnetic_order": "none"}, "run_times": {"this_property": ["Our DFT code, r²SCAN single point with Bader charges (8 atoms, 400 k-points): 35 s on 4 vCPUs (AMD EPYC)."]}}